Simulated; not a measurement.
{"formula": "Ca4SeS3", "space_group": "P2/c", "property": "orbital make-up of the electronic states", "method": {"name": "r²SCAN, with Löwdin's projections of the states", "program": "our DFT code", "known_error": "In our tests on 61 crystals, our DFT code and VASP agreed within 0.05 eV on a centre and 1 point on a share nine times in ten, but another choice of orbitals often changes a share by 10 to 60% of itself, and typically moves a centre by 0.1 eV, or by 0.3 for an early metal's d and 0.7 for a metal's p."}, "notes": ["Our DFT code projects the states on free atoms' orbitals, made orthogonal by Löwdin's method, and our own script averages over energy, so counts and shares are approximate.", "A shell's centre is the mean energy of the middle 80% of its filled states, over all its element's atoms, and its marks are the means around their 10% and 90% points. Its count includes its share of the bonds, so a formally empty shell has one too.", "Energies are from the valence-band top, and states are counted down to −17 eV. A shell may have gaps between its marks, so its centre is a mean and needn't be a level. Weight in a distant band can pull a mark far out, and the centre too.", "The shares of the highest filled and the lowest empty state are means over any states that are degenerate with them. Those within 0.3 eV can differ, since a flatter band nearby can outweigh that state.", "The rest of the states lies in shells that aren't named, such as most elements' outer s, or in no orbital, as between the atoms. Most metals' empty p shells aren't projected on, so their neighbours' counts and shares take in part of that weight.", "The empty d shell of Ca is projected on for the shares, and not for the counts.", "The d shell of Ca is wide enough to take in part of the neighbours' states, so its weight in the filled states can be too high.", "These states are calculated without spin–orbit coupling, which would split Se 4p.", "The remaining notes are on the crystal's structure and ground state.", "The gap in r²SCAN is typically 20 to 30% too narrow, by our tests."], "structure": {"cell": {"a": 7.05, "b": 8.143, "c": 7.049, "beta": 109.48}, "sites": [["Ca", "4g", 0.2513, 0.121, 0.0043], ["Ca", "4g", 0.2573, 0.3709, 0.4987], ["Se", "2e", 0, 0.6257, 0.25], ["S", "2e", 0, 0.1239, 0.25], ["S", "2f", 0.5, 0.3738, 0.25], ["S", "2f", 0.5, 0.8761, 0.25]], "relaxed_in": "r²SCAN", "starting_structure": "a calculated one from the Alexandria database"}, "values": {"filled_shells": {"Se 4p": {"electrons_per_atom": 5.4, "centre_eV": -1.28, "lower_mark_eV": -2.5, "upper_mark_eV": -0.5}, "S 3p": {"electrons_per_atom": 5.4, "centre_eV": -1.57, "lower_mark_eV": -2.6, "upper_mark_eV": -0.8}}, "shares_within_0.3_eV_of_the_valence_band_top_percent": {"S 3p": 57, "Se 4p": 37, "Ca 3d": 5, "the rest": 1}, "shares_within_0.3_eV_of_the_conduction_band_bottom_percent": {"Ca 3d": 92, "S 3p": 1, "the rest": 6}, "shares_of_the_highest_filled_state_percent": {"S 3p": 59, "Se 4p": 39, "Ca 3d": 1, "the rest": 1}, "shares_of_the_lowest_empty_state_percent": {"Ca 3d": 94, "the rest": 6}}, "ground_state": {"method": "r²SCAN", "program": "our DFT code", "energy_above_hull_meV_per_atom": 7, "magnetic_order": "none"}, "run_times": {"this_property": ["Our DFT code, r²SCAN single point with density of states, 2 runs (16 atoms, 48 k-points, 567-point k-mesh for the density of states): 41 s each on 16 vCPUs (AMD EPYC).", "Of these, the runs added for the analysis of the shells (methods run: r²SCAN) used 11 vCPU-minutes.", "Of these, the runs added for the analysis of the band edges (methods run: r²SCAN) used 11 vCPU-minutes.", "A calculation may also rest on runs that weren't added for it."]}}